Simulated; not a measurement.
{"formula": "CuAlSeS", "space_group": "I2_12_12_1", "property": "point defect", "of": {"defect": "Al on Cu's site"}, "method": {"name": "HSE06 supercell at one k-point, with the atoms held where r²SCAN left them after a search in PBEsol, and corrected for its size", "program": "VASP 6.6.1, with our DFT code for the band gap and the permittivities, and pydefect 0.10.1 for the correction"}, "notes": ["Charges from +2 to −4 were calculated, in a supercell of 48 atoms whose images lie 10.2 Å apart. There, at one mean-value k-point, away from Γ, VASP relaxed 28 defect structures with PBEsol, and then, with r²SCAN, the best at each charge that the defect held. A relaxation stops, often at its first step in the second functional, once it is predicted to gain under 4 meV more in the first or 8 meV in the second, and that gain is counted. One that runs out of steps may have up to 50 meV left. The size correction (after Kumagai and Oba) uses a static permittivity of 8.3 to 8.6 by axis.", "VASP then ran HSE06 on six of the defect's structures and on the perfect cell, with the atoms held. Those are the states that were stable in r²SCAN or might become so, and the hybrid hasn't tested any other charge. The valence-band top is the perfect cell's highest level, moved by r²SCAN's step from its k-point to the true top, and the gap of 2.6 eV is HSE06's by our DFT code.", "This Al has its usual valence at a charge of +2, so at −2 the last electrons may be trapped on the host's atoms beside it. Only the nearest neighbours are listed, so longer bonds may be left out.", "The remaining notes are on the crystal's structure and ground state.", "r²SCAN puts Cu's and Ag's filled d levels too high, so such a compound's gap is typically 0.6 to 1.1 eV too narrow, and can close."], "caution": "Some of these results are doubtful; see the notes after them.", "structure": {"cell": {"a": 5.447, "b": 5.436, "c": 10.765}, "sites": [["Cu", "4c", 0, 0.25, 0.1395], ["Al", "4c", 0, 0.25, 0.6297], ["Se", "4b", 0.25, 0.4978, 0], ["S", "4a", 0.2614, 0, 0.25]], "relaxed_in": "r²SCAN", "starting_structure": "a calculated one from the Materials Project"}, "values": {"host_band_gap_eV": 2.62, "stable_charges": [2, 0, -2], "further_charges_may_be_stable": true, "transition_levels": [{"charges": "+2/0", "above_valence_band_eV": 1.69, "below_conduction_band_eV": 0.94}, {"charges": "0/-2", "above_valence_band_eV": 2.58, "below_conduction_band_eV": 0.04}]}, "ground_state": {"method": "r²SCAN", "program": "our DFT code", "energy_above_hull_meV_per_atom": 9, "magnetic_order": "none"}, "notes_on_the_results": {"notes": ["As the Fermi level rises through the gap, the defect's charge goes from +2 to 0, then −2. (+2/0) lies 1.69 eV above the valence-band top and 0.94 eV below the conduction-band bottom. It takes more than one electron at once (negative U), and there the charge +1 lies 0.16 eV higher. (0/−2) lies 2.58 eV above the valence-band top and 0.04 eV below the conduction-band bottom. It takes more than one electron at once, but there the charge −1 lies 0.08 eV higher, so near that a negative U isn't shown.", "Counting from the valence-band top, the study from r²SCAN's energies, in the same gap, has (+2/0) at 1.75 eV; (0/−1) at 2.52 eV.", "At a charge of +2, it has 2 S at 2.30 Å and 2 Se at 2.38 Å, where Cu had 2 S at 2.30 Å and 2 Se at 2.43 Å. At a charge of 0, it has 2 S at 2.38 Å, 1 Se at 2.43 Å and 2 Al at 2.75 Å, where Cu had 2 S at 2.30 Å and 2 Se at 2.43 Å (of which 1 Se is now 3.13 Å away), and lies 0.9 Å off the site. At a charge of −2, it has 2 S at 2.37 to 2.76 Å, 1 Cu at 2.40 Å, 1 Al at 2.60 Å and 2 Se at 2.77 to 2.98 Å, where Cu had 2 S at 2.30 Å and 2 Se at 2.43 Å, and lies 0.7 Å off the site, and one Cu atom has moved 1.2 Å towards the defect's site.", "At a charge of −4 at least one starting structure didn't settle, or rearranged the whole cell, and is left out. That near the conduction-band bottom, and at so high a charge, (0/−2) may not lie in the gap at all, given the error of the correction for the cell's size.", "HSE06 often makes so wide a gap too narrow, by a few tenths of an eV or, in the widest, by over 2 eV, so levels may lie further from one edge or both than is given, and one just inside the true gap may be missed."], "on_the_method": {"known_error": "This sort of defect wasn't checked systematically, but donors' levels deeper than 0.1 eV were 0.3 eV from measured ones on average, and anion vacancies' 0.5 eV."}}, "run_times": {"this_property": ["Our DFT code, r²SCAN single point (8 atoms, 72 k-points): 6 s on 4 vCPUs (AMD EPYC 9R45).", "Our DFT code, HSE06 single point with band energies (8 atoms, 75 k-points, bands at 3 k-points): 55 s on 16 vCPUs (AMD EPYC).", "Our DFT code, r²SCAN single point with band energies (8 atoms, 128 k-points, bands at 4 k-points): 11 s on 4 vCPUs (AMD EPYC).", "Our DFT code, r²SCAN DFPT Γ-point phonons, permittivity and Born charges with their ground state (8 atoms, 96 k-points, further k-points of its own for the field's response): 32 s on 16 vCPUs (AMD EPYC).", "pydefect, finite-size charge corrections, 37 runs: 1 to 3 s each on 4 vCPUs, summing to 75 s.", "Its runs, timed or not, include those on the perfect crystal, and the semilocal search for the defect's structures."]}}